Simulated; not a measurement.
{"formula": "K2Cu3Ge5O14", "space_group": "P-1", "property": "infrared spectrum", "method": {"name": "r²SCAN, from the harmonic vibrations at Γ and the Born charges, with those charges from Berry phases, and with the electronic permittivity in HSE06", "program": "dft", "known_error": "In our tests of r²SCAN on 200 measured infrared and Raman lines of 41 crystals, half of the frequencies were within 1.6% and nine in ten within 7%, soft ones worst, but no intensity was compared with a measurement; none of those tests was on a magnet."}, "notes": ["In our tests HSE06's electronic permittivity was 5% below the measured one in MnO, and 7 to 25% below PBEsol+U's in four oxides.", "By symmetry, the optical modes are 33Ag, seen in Raman spectra alone; and 36Au, seen in infrared spectra alone.", "Only a few kinds of bond are examined in naming a mode's motion, so it may also stretch others.", "The lines are at their harmonic, transverse frequencies. Stability away from Γ wasn't calculated. Intensities are areas, averaged over directions and for a mole of the formula as it's written. A relative one has the largest as 100, and is null where symmetry forbids the line. Only the main shares of the kinetic energy are given.", "The remaining notes are on the crystal's structure and ground state.", "r²SCAN can choose the wrong magnetic order, or give one to a crystal that really has none."], "caution": "The crystal's structure or ground state is in some doubt; see the notes after the results.", "values": {"infrared_active_lines": 36, "strongest_line_cm-1": 758, "its_intensity_km_per_mol": 1816, "total_intensity_km_per_mol": 12986, "highest_polar_longitudinal_frequency_cm-1": 927, "lines": [{"frequency_cm-1": 68, "symmetry": "Au", "relative_intensity": 4, "raman_active": false, "kinetic_energy": "K 71%"}, {"frequency_cm-1": 72, "symmetry": "Ag", "relative_intensity": null, "raman_active": true, "kinetic_energy": "K 68%"}, {"frequency_cm-1": 76, "symmetry": "Au", "relative_intensity": 0, "raman_active": false, "kinetic_energy": "O 32%, K 30%, Cu 30%"}, {"frequency_cm-1": 83, "symmetry": "Ag", "relative_intensity": null, "raman_active": true, "kinetic_energy": "K 90%"}, {"frequency_cm-1": 94, "symmetry": "Ag", "relative_intensity": null, "raman_active": true, "kinetic_energy": "Ge 37%, O 34%, K 29%"}, {"frequency_cm-1": 95, "symmetry": "Au", "relative_intensity": 8, "raman_active": false, "kinetic_energy": "K 77%"}, {"frequency_cm-1": 100, "symmetry": "Au", "relative_intensity": 0, "raman_active": false, "kinetic_energy": "Cu 69%"}, {"frequency_cm-1": 102, "symmetry": "Ag", "relative_intensity": null, "raman_active": true, "kinetic_energy": "Cu 32%, O 32%, Ge 24%"}, {"frequency_cm-1": 120, "symmetry": "Ag", "relative_intensity": null, "raman_active": true, "kinetic_energy": "O 41%, K 25%, Ge 22%"}, {"frequency_cm-1": 122, "symmetry": "Au", "relative_intensity": 4, "raman_active": false, "kinetic_energy": "K 48%, Cu 25%, O 15%"}, {"frequency_cm-1": 124, "symmetry": "Ag", "relative_intensity": null, "raman_active": true, "kinetic_energy": "O 53%, Ge 26%"}, {"frequency_cm-1": 131, "symmetry": "Ag", "relative_intensity": null, "raman_active": true, "kinetic_energy": "O 38%, Ge 37%, Cu 19%"}, {"frequency_cm-1": 147, "symmetry": "Au", "relative_intensity": 2, "raman_active": false, "kinetic_energy": "K 33%, Ge 26%, Cu 24%"}, {"frequency_cm-1": 153, "symmetry": "Au", "relative_intensity": 0, "raman_active": false, "kinetic_energy": "Ge 40%, Cu 36%, O 22%"}, {"frequency_cm-1": 154, "symmetry": "Ag", "relative_intensity": null, "raman_active": true, "kinetic_energy": "Ge 34%, Cu 31%, O 29%"}, {"frequency_cm-1": 167, "symmetry": "Ag", "relative_intensity": null, "raman_active": true, "kinetic_energy": "K 47%, Ge 25%, O 21%"}, {"frequency_cm-1": 170, "symmetry": "Au", "relative_intensity": 0, "raman_active": false, "kinetic_energy": "Ge 46%, O 42%"}, {"frequency_cm-1": 180, "symmetry": "Au", "relative_intensity": 2, "raman_active": false, "kinetic_energy": "O 40%, Ge 38%, Cu 21%"}, {"frequency_cm-1": 183, "symmetry": "Ag", "relative_intensity": null, "raman_active": true, "kinetic_energy": "O 52%, Ge 37%"}, {"frequency_cm-1": 187, "symmetry": "Au", "relative_intensity": 1, "raman_active": false, "kinetic_energy": "O 41%, Cu 34%, Ge 24%"}, {"frequency_cm-1": 189, "symmetry": "Au", "relative_intensity": 3, "raman_active": false, "kinetic_energy": "O 50%, Cu 37%"}, {"frequency_cm-1": 211, "symmetry": "Ag", "relative_intensity": null, "raman_active": true, "kinetic_energy": "Cu 47%, Ge 32%, O 21%"}, {"frequency_cm-1": 223, "symmetry": "Au", "relative_intensity": 4, "raman_active": false, "kinetic_energy": "Ge 51%, O 38%"}, {"frequency_cm-1": 231, "symmetry": "Ag", "relative_intensity": null, "raman_active": true, "kinetic_energy": "O 44%, Cu 32%, Ge 24%"}, {"frequency_cm-1": 244, "symmetry": "Au", "relative_intensity": 3, "raman_active": false, "kinetic_energy": "Ge 54%, O 38%"}, {"frequency_cm-1": 247, "symmetry": "Ag", "relative_intensity": null, "raman_active": true, "kinetic_energy": "O 56%, Ge 42%"}, {"frequency_cm-1": 256, "symmetry": "Au", "relative_intensity": 16, "raman_active": false, "kinetic_energy": "O 40%, Cu 35%, Ge 25%"}, {"frequency_cm-1": 259, "symmetry": "Au", "relative_intensity": 22, "raman_active": false, "kinetic_energy": "O 65%, Ge 28%"}, {"frequency_cm-1": 267, "symmetry": "Ag", "relative_intensity": null, "raman_active": true, "kinetic_energy": "O 59%, Cu 24%, Ge 17%"}, {"frequency_cm-1": 275, "symmetry": "Au", "relative_intensity": 26, "raman_active": false, "kinetic_energy": "O 68%, Ge 28%"}, {"frequency_cm-1": 294, "symmetry": "Au", "relative_intensity": 8, "raman_active": false, "kinetic_energy": "Cu 36%, O 34%, Ge 30%"}, {"frequency_cm-1": 299, "symmetry": "Ag", "relative_intensity": null, "raman_active": true, "kinetic_energy": "O 84%"}, {"frequency_cm-1": 300, "symmetry": "Au", "relative_intensity": 5, "raman_active": false, "kinetic_energy": "O 50%, Ge 35%"}, {"frequency_cm-1": 308, "symmetry": "Ag", "relative_intensity": null, "raman_active": true, "kinetic_energy": "O 68%, Ge 24%"}, {"frequency_cm-1": 327, "symmetry": "Au", "relative_intensity": 10, "raman_active": false, "kinetic_energy": "Ge 41%, O 36%, Cu 23%"}, {"frequency_cm-1": 351, "symmetry": "Ag", "relative_intensity": null, "raman_active": true, "kinetic_energy": "O 74%"}, {"frequency_cm-1": 355, "symmetry": "Au", "relative_intensity": 5, "raman_active": false, "kinetic_energy": "O 69%, Ge 22%"}, {"frequency_cm-1": 375, "symmetry": "Ag", "relative_intensity": null, "raman_active": true, "kinetic_energy": "O 77%, Ge 22%"}, {"frequency_cm-1": 378, "symmetry": "Ag", "relative_intensity": null, "raman_active": true, "kinetic_energy": "O 89%"}, {"frequency_cm-1": 384, "symmetry": "Au", "relative_intensity": 12, "raman_active": false, "kinetic_energy": "O 62%, Cu 21%, Ge 17%"}, {"frequency_cm-1": 407, "symmetry": "Ag", "relative_intensity": null, "raman_active": true, "kinetic_energy": "O 76%, Ge 21%"}, {"frequency_cm-1": 420, "symmetry": "Au", "relative_intensity": 33, "raman_active": false, "kinetic_energy": "O 71%, Ge 25%", "motion": "stretches Ge–O"}, {"frequency_cm-1": 425, "symmetry": "Ag", "relative_intensity": null, "raman_active": true, "kinetic_energy": "O 85%"}, {"frequency_cm-1": 435, "symmetry": "Ag", "relative_intensity": null, "raman_active": true, "kinetic_energy": "O 93%"}, {"frequency_cm-1": 444, "symmetry": "Au", "relative_intensity": 22, "raman_active": false, "kinetic_energy": "O 67%, Ge 30%", "motion": "stretches Ge–O"}, {"frequency_cm-1": 463, "symmetry": "Au", "relative_intensity": 76, "raman_active": false, "kinetic_energy": "O 78%, Cu 15%"}, {"frequency_cm-1": 473, "symmetry": "Au", "relative_intensity": 1, "raman_active": false, "kinetic_energy": "O 72%, Ge 26%"}, {"frequency_cm-1": 486, "symmetry": "Ag", "relative_intensity": null, "raman_active": true, "kinetic_energy": "O 81%, Ge 17%"}, {"frequency_cm-1": 487, "symmetry": "Au", "relative_intensity": 32, "raman_active": false, "kinetic_energy": "O 78%"}, {"frequency_cm-1": 515, "symmetry": "Ag", "relative_intensity": null, "raman_active": true, "kinetic_energy": "O 94%"}, {"frequency_cm-1": 530, "symmetry": "Au", "relative_intensity": 44, "raman_active": false, "kinetic_energy": "O 69%, Ge 28%"}, {"frequency_cm-1": 534, "symmetry": "Ag", "relative_intensity": null, "raman_active": true, "kinetic_energy": "O 62%, Ge 37%"}, {"frequency_cm-1": 536, "symmetry": "Au", "relative_intensity": 15, "raman_active": false, "kinetic_energy": "O 83%"}, {"frequency_cm-1": 558, "symmetry": "Ag", "relative_intensity": null, "raman_active": true, "kinetic_energy": "O 89%"}, {"frequency_cm-1": 567, "symmetry": "Au", "relative_intensity": 10, "raman_active": false, "kinetic_energy": "O 89%"}, {"frequency_cm-1": 588, "symmetry": "Ag", "relative_intensity": null, "raman_active": true, "kinetic_energy": "O 95%", "motion": "stretches Ge–O"}, {"frequency_cm-1": 611, "symmetry": "Au", "relative_intensity": 34, "raman_active": false, "kinetic_energy": "O 88%", "motion": "stretches Ge–O"}, {"frequency_cm-1": 726, "symmetry": "Ag", "relative_intensity": null, "raman_active": true, "kinetic_energy": "O 89%", "motion": "stretches Ge–O"}, {"frequency_cm-1": 739, "symmetry": "Au", "relative_intensity": 63, "raman_active": false, "kinetic_energy": "O 88%", "motion": "stretches Ge–O"}, {"frequency_cm-1": 758, "symmetry": "Au", "relative_intensity": 100, "raman_active": false, "kinetic_energy": "O 90%", "motion": "stretches Ge–O"}, {"frequency_cm-1": 766, "symmetry": "Au", "relative_intensity": 25, "raman_active": false, "kinetic_energy": "O 85%, Ge 15%", "motion": "stretches Ge–O"}, {"frequency_cm-1": 770, "symmetry": "Ag", "relative_intensity": null, "raman_active": true, "kinetic_energy": "O 92%", "motion": "stretches Ge–O"}, {"frequency_cm-1": 775, "symmetry": "Ag", "relative_intensity": null, "raman_active": true, "kinetic_energy": "O 85%", "motion": "stretches Ge–O"}, {"frequency_cm-1": 776, "symmetry": "Au", "relative_intensity": 67, "raman_active": false, "kinetic_energy": "O 83%, Ge 17%", "motion": "stretches Ge–O"}, {"frequency_cm-1": 811, "symmetry": "Ag", "relative_intensity": null, "raman_active": true, "kinetic_energy": "O 85%", "motion": "stretches Ge–O"}, {"frequency_cm-1": 822, "symmetry": "Au", "relative_intensity": 21, "raman_active": false, "kinetic_energy": "O 95%", "motion": "stretches Ge–O"}, {"frequency_cm-1": 824, "symmetry": "Ag", "relative_intensity": null, "raman_active": true, "kinetic_energy": "O 92%", "motion": "stretches Ge–O"}, {"frequency_cm-1": 885, "symmetry": "Ag", "relative_intensity": null, "raman_active": true, "kinetic_energy": "O 97%", "motion": "stretches Ge–O"}, {"frequency_cm-1": 893, "symmetry": "Au", "relative_intensity": 34, "raman_active": false, "kinetic_energy": "O 94%", "motion": "stretches Ge–O"}]}, "structure": {"cell": {"a": 6.236, "b": 7.182, "c": 7.867, "alpha": 81.12, "beta": 71.03, "gamma": 79.64}, "sites": [["K", "2i", 0.2718, 0.5161, 0.8418], ["Cu", "1a", 0, 0, 0], ["Cu", "2i", 0.3417, 0.0282, 0.6735], ["Ge", "1d", 0.5, 0, 0], ["Ge", "2i", 0.174, 0.7289, 0.3027], ["Ge", "2i", 0.2105, 0.2622, 0.3141], ["O", "2i", 0.055, 0.1855, 0.7819], ["O", "2i", 0.0797, 0.7189, 0.5433], ["O", "2i", 0.2291, 0.1739, 0.1154], ["O", "2i", 0.2698, 0.4972, 0.2338], ["O", "2i", 0.3167, 0.8946, 0.9076], ["O", "2i", 0.3974, 0.1576, 0.4352], ["O", "2i", 0.4282, 0.8272, 0.2182]], "relaxed_in": "r²SCAN", "starting_structure": "a calculated one from the Materials Project"}, "ground_state": {"method": "r²SCAN", "program": "dft", "energy_above_hull_meV_per_atom": 27, "magnetic_order": "antiferromagnetic"}, "notes_on_the_results": {"notes": ["The Born charges, as means over directions and each element's atoms, are 1.26 for K, 1.78 for Cu, 3.51 for Ge and −1.81 for O. A line's dipole needn't follow from the mean Born charges, since their principal values run from 0.99 to 2.47 for Cu, from 2.78 to 4.61 for Ge and from −3.49 to −0.90 for O.", "The remaining notes are on the crystal's structure and ground state.", "Without a U, the gap in r²SCAN of a compound with moments on an open d shell can be several times too narrow."]}, "run_times": {"this_property": ["r²SCAN finite-difference Γ-point phonons with their ground state (48 atoms, 30 k-points, spin-polarised): 70 min on 16 vCPUs (Intel Xeon).", "r²SCAN single point with Berry-phase polarisation, 73 runs (48 atoms, 40 k-points, spin-polarised): 41 s to 4.8 min each on 16 vCPUs, summing to 2.2 h.", "HSE06 single point (48 atoms, 9 k-points, spin-polarised): 2.0 min on 16 vCPUs (Intel Xeon).", "HSE06 DFPT permittivity and Born charges with their ground state (48 atoms, 9 k-points, further k-points of its own for the field's response, spin-polarised): 30 min on 32 vCPUs (Intel Xeon).", "Together these used 71 vCPU-hours."]}}